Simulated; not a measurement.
{"formula": "CsLa(SO4)2", "space_group": "P2_1/c", "property": "surface energy and band edges", "of": {"face": "(1 0 -1)", "termination": "Cs (out of CsLaO), with O at 0.52 Å, O at 0.98 Å, O at 1.16 Å, S at 1.51 Å, LaO (out of CsLaO) at 1.82 Å and 2 O at 2.43 Å beneath it as cut"}, "method": {"name": "r²SCAN on a slab, with HSE06 for the band edges that are marked so", "program": "dft", "known_error": "In our tests on ten faces, ionisation energies were on average 0.4 eV off in HSE06 and 0.8 in r²SCAN, and up to 1.1 and 1.7 too low (MgO), and seven faces' affinities 0.3 and 0.4 eV off on average, and up to 0.9 and 1.2; the surface energy is untested."}, "notes": ["The band edges are the crystal's own, and leave out the face's states in the gap.", "The cut isn't flat, but goes round some atoms.", "The cut breaks 21.1 Cs–O (3.20 to 3.85 Å) and 4.2 La–O (2.55 to 2.78 Å) bonds per nm², for the two new faces together.", "The slab is bare and stoichiometric. A learned potential (PET-OMat) chose its cut and starting positions, from which r²SCAN relaxed it, with its middle held. A reconstruction may have been missed.", "The remaining notes are on the crystal's structure and ground state.", "The gap in r²SCAN is typically 20 to 30% too narrow, by our tests."], "caution": "Some of these results are doubtful; see the notes after them.", "values": {"surface_energy_J_per_m2": 0.3, "ionisation_energy_eV": 6.48, "electron_affinity_eV": 1.2, "ionisation_energy_hse06_eV": 7.34, "electron_affinity_hse06_eV": -0.28, "gap_at_face_eV": 4.93, "filled_surface_states_above_valence_top_eV": 0.15, "empty_surface_states_below_conduction_bottom_eV": 0.2, "tensile_surface_stress_averaged_over_directions_N_per_m": 0.3, "outer_atoms_move_out_from_slab_middle_A": {"Cs": -0.28}}, "structure": {"cell": {"a": 7.975, "b": 5.522, "c": 18.755, "beta": 113.56}, "sites": [["Cs", "4e", 0.0221, 0.2309, 0.3849], ["La", "4e", 0.4944, 0.687, 0.3632], ["S", "4e", 0.2965, 0.2336, 0.2535], ["S", "4e", 0.3483, 0.7566, 0.5213], ["O", "4e", 0.215, 0.0552, 0.7766], ["O", "4e", 0.2222, 0.2113, 0.1679], ["O", "4e", 0.2394, 0.5625, 0.5374], ["O", "4e", 0.264, 0.0095, 0.2886], ["O", "4e", 0.3, 0.7208, 0.9369], ["O", "4e", 0.3112, 0.5083, 0.0506], ["O", "4e", 0.457, 0.1882, 0.9369], ["O", "4e", 0.4981, 0.2185, 0.7809]], "relaxed_in": "r²SCAN", "starting_structure": "a measured one from the Crystallography Open Database", "slab": {"atoms": 144, "thickness_A": 23.9, "surface_cell": {"a": 5.52, "b": 17.2, "gamma": 90.0}}}, "ground_state": {"method": "r²SCAN", "program": "dft", "energy_above_hull_meV_per_atom": 0, "magnetic_order": "none"}, "notes_on_the_results": {"notes": ["The lowest of the face's empty states lies only 1.40 eV under the vacuum level, and so may reach well outside the face.", "Another cut of this face gives 0.28 J/m²."]}, "run_times": {"this_property": ["The learned potential PET-OMat, first guess at the structure, which DFT may not use (48 atoms): 11 s on 4 vCPUs (AMD EPYC).", "The learned potential PET-OMat, screening and relaxations of candidate slabs, 4 runs: from 3.8 min (at most 128 atoms, 1 face) to 21 min (at most 200 atoms, 5 faces) on 16 vCPUs, summing to 38 min.", "r²SCAN relaxation in a fixed cell, 10 runs (3 k-points, cell with vacuum): from 59 s (96 atoms, 8 steps) to 2.2 min (144 atoms, 7 steps) on 16 vCPUs (Intel Xeon), summing to 16 min.", "r²SCAN single point, 18 runs: from 16 s (96 atoms, 3 k-points, cell with vacuum) to 4.0 min (144 atoms, 8 k-points, cell with vacuum) on 16 vCPUs, summing to 25 min.", "r²SCAN single point with band energies, 6 runs: from 12 s (48 atoms, 12 k-points, bands at 1 k-point) to 13 min (144 atoms, 8 k-points, bands at 18 k-points, cell with vacuum) on 16 vCPUs (Intel Xeon), summing to 35 min.", "r²SCAN single point with band energies (48 atoms, 8 k-points, bands at 1 k-point): 22 s on 4 vCPUs (Intel Xeon).", "HSE06 single point with band energies (48 atoms, 8 k-points, bands at 5 k-points): 76 s on 32 vCPUs (Intel Xeon).", "HSE06 single point, 5 runs (96 atoms, 3 k-points, cell with vacuum): 73 s to 7.3 min each on 16 vCPUs, summing to 23 min.", "Together these used 37 vCPU-hours.", "These runs were for 5 cuts of its faces together."]}}